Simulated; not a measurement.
{"formula": "YZrRh", "space_group": "Pnma", "property": "optical response and colour of a metal", "method": {"name": "r²SCAN", "program": "dft", "known_error": "In our tests on 21 metals, its reflectance near 633 nm missed the measured one by 4 percentage points in the median, but by 19 to 28 in copper, TiN and AuAl₂, and in an earlier test by 38 in VN."}, "notes": ["The spectrum is that of independent particles, without local fields or spin–orbit coupling. The free electrons' damping isn't calculated, but taken as 0.1 eV. The transitions between bands are smeared by 0.1 eV, and their lifetimes, which would smooth peaks and dips, are left out.", "A reflectance is a flat surface's at normal incidence, and the colour is that of its mirror reflection in daylight. They and ε are means over polarisations. The film is free-standing and has that mean ε, and the sunlight is AM1.5G. The sphere is far smaller than the wavelength, and a value for a range is a mean over photon energy. The dip is the lowest clear local minimum from 390 to 750 nm, and its place is only rough.", "The lowest plasmon is taken as the first energy at which ε₁ rises through zero with an ε₂ under 2, or under 5 if that zero is sharp. The strongest peak of energy loss can lie far higher. Over 8 eV ε₁ often grazes zero, so the plasmon can be many eV wide, and another zero could have counted. Its energy hasn't been tested against measurement."], "structure": {"cell": {"a": 7.015, "b": 4.646, "c": 8.241}, "sites": [["Y", "4c", 0.0155, 0.25, 0.1772], ["Zr", "4c", 0.1406, 0.25, 0.5799], ["Rh", "4c", 0.2729, 0.25, 0.9157]], "relaxed_in": "r²SCAN", "starting_structure": "a guess, made by putting other elements into another crystal's structure, and relaxing or resizing it with learned potentials"}, "values": {"unscreened_plasma_energy_of_free_electrons_eV": 2.57, "least_unscreened_plasma_energy_over_polarisations_eV": 2.16, "polarisation_of_plasmon_and_onset": "along b", "lowest_plasmon_eV": 12.96, "interband_onset_eV": null, "reflectance_percent": {"450 nm": 46, "550 nm": 43, "633 nm": 48, "650 nm": 49}, "permittivity_at_633_nm": {"ε1": 2.9, "ε2": 17}, "dip_in_reflectance": {"wavelength_nm": 520, "reflectance_percent": 42}, "interband_ε2": {"0.5 eV": 70, "0.75 eV": 42, "1 eV": 27, "1.25 eV": 21, "1.5 eV": 19, "2 eV": 16, "3 eV": 16, "5 eV": 9.8}, "colour_CIELAB": {"L*": 73, "a*": 6, "b*": -2, "C*": 6}, "sunlight_absorbed_by_an_opaque_piece_percent": 48, "daylight_through_a_10_nm_film_percent": 30, "width_of_hyperbolic_range_eV": 0.0, "absorption_of_a_small_sphere_in_water_um2_per_um3": {"400 to 700 nm": 14, "700 to 1350 nm": 6.5}, "mean_interband_ε2_from_800_to_2500_nm": 32}, "ground_state": {"method": "r²SCAN", "program": "dft", "energy_above_hull_meV_per_atom": 0, "magnetic_order": "none"}, "notes_on_the_results": {"notes": ["The free electrons' plasma energy is 2.57 eV (2.2 along a, 3.2 along b and 2.2 along c). The plasmon is given for light polarised along b, where the crystal conducts best. That polarisation's ε₁ first rises through zero at 1.07 eV, but with an ε₂ of 17 that is too damped to count as a plasmon. The lowest zero that is sharp, or has little loss, is the plasmon at 12.96 eV.", "Up to 8 eV, the mean ε₂ of the transitions between bands has a local peak of 17 at 2.8 eV. For light polarised along b, the ε₂ of the transitions between bands is already over 1 at 0.3 eV, the lowest energy that is looked at, so no onset is given. A clear window, in which it stays under 1 just above the plasmon, is looked for only where the plasmon lies under 5 eV.", "The absorption of a small sphere of it in water has no strong, clear peak between 0.5 and 5 eV, but rises to 55 μm² per μm³ by 5 eV. The sphere's plasmon needs ε₁ near −3.5 and a small ε₂.", "From 1.08 eV to 1.40 eV, ε₁ is negative for one polarisation and positive for another, and that is the widest of several such stretches. But to count as hyperbolic it has to be larger in size than ε₂ in both, and no such range is 0.05 eV wide. Within that stretch it comes nearest at 1.20 eV, where ε is −5.0 + 26i along a, 3.6 + 18i along b and 1.7 + 20i along c."]}, "run_times": {"this_property": ["r²SCAN single point with independent-particle optics (12 atoms, 224 k-points, 112-point k-mesh for the optics, 218 bands, k·p interpolation between the k-points): 2.4 min on 4 vCPUs (AMD EPYC)."]}}